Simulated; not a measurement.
{"formula": "K3Mg2HgF9", "space_group": "P-3m1", "property": "Bader charges", "method": {"name": "r²SCAN, with Bader's analysis of the density", "program": "our DFT code", "known_error": "In our tests on over 100 crystals, our DFT code's and VASP's mean charges of an element differed by 0.01 e in the median, and by about 0.3 e at most, in perchlorates, where our DFT code's match a calculation with all the electrons."}, "notes": ["Sites are numbered by element in the order of the structure's list, and are given only where an element's atoms differ by 0.05 e or more.", "A Bader charge is not an oxidation state: in a salt it's usually smaller, and in an alloy it also counts how the atoms share the space.", "Our own script averages the atoms' charges, and gives any maximum of the density on a bond between two like atoms of a non-metal or metalloid to those atoms.", "The values leave out spin–orbit coupling.", "The remaining notes are on the crystal's structure and ground state.", "The gap of a halide in r²SCAN is typically 25 to 35% too narrow, by our tests.", "With spin–orbit coupling a gap in r²SCAN is usually too narrow, so it needn't be nearer the real one than the gap without."], "values": {"mean_charges_e": {"K": 0.9, "Mg": 1.79, "Hg": 1.32, "F": -0.85}, "charges_of_unlike_sites_e": {"F1": -0.9, "F2": -0.82}, "mean_basin_volumes_Å3": {"K": 18.7, "Mg": 4.4, "Hg": 16.9, "F": 14.7}}, "structure": {"cell": {"a": 5.825, "c": 7.298}, "sites": [["K", "1a", 0, 0, 0], ["K", "2d", "1/3", "2/3", 0.3284], ["Mg", "2d", "1/3", "2/3", 0.8518], ["Hg", "1b", 0, 0, 0.5], ["F", "3e", 0.5, 0, 0], ["F", "6i", 0.1767, 0.8233, 0.6906]], "relaxed_in": "r²SCAN", "starting_structure": "a calculated one from the Alexandria database"}, "ground_state": {"method": "r²SCAN", "program": "our DFT code", "energy_above_hull_meV_per_atom": 24, "magnetic_order": "none"}, "run_times": {"this_property": ["Our DFT code, r²SCAN single point with Bader charges (15 atoms, 240 k-points): 14 s on 4 vCPUs (Intel Xeon)."]}}